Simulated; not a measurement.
{"material": "amorphous Ti₀.₈Hf₀.₂O₂ on monolayer WSe₂", "family": "amorphous insulators on monolayer channels", "design": {"channel": "WSe2", "host": "Ti", "guest": "Hf", "share": 0.2, "nitrogen": 0}, "what": "one cell of amorphous Ti₀.₈Hf₀.₂O₂", "formula": "Hf7Ti28O70", "method": "Quenched from the melt with the learned potential PET-MAD, which also gave the vibrations, and relaxed with its cell in r²SCAN (our DFT code). The gap with vibrations is from one snapshot, so its difference from the gap at rest is noisy. A gap is at Γ. It passes over one filled level for every 20 anions, and up to as many empty ones that are spread over fewer than ten atoms. Our DFT code is version 0.2.0, and VASP is version 6.6.1, in our patched build r10. PET-MAD gives forces in two ways, as the gradient of its energy and by a quicker direct prediction, which needn't agree with it. This cell was quenched with the gradient, and the glasses in the method's own check against measurements with the direct forces. The optical permittivity is from r²SCAN in VASP.", "check_against_measurements": {"summary": "This method failed its check, against 20 barriers for holes by photoemission on MoS₂ and WS₂ of one or more layers. A change of insulator was 1.31 eV off (root mean square), where 0.5 was allowed and predicting no change gives 1.28. The values were 1.0 eV off, and the worst, one each of TiO₂ and ZnO, 2.5 eV. Three changes of channel on silica were 0.95 eV off, against 0.57. Six conduction edges by internal photoemission were from 0.4 eV too low to 1.4 eV too high. These figures are from before hydrogen was tethered to the anions in the melt. The channel's gap, which the barrier for electrons subtracts, is unchecked, as are the density, the permittivity and the bonds.", "properties": {}}, "caveats": ["By our own rule, a cell is partly crystallised if its cations' strongest Bragg peak is over half a perfect crystal's. Glassy ones have 0.15 to 0.4 of it, and some lie between.", "The hybrid's gaps of these glasses can miss those of real films by about 2 eV either way. Silica's is 9.9 eV against a measured 8.9 (Afanas'ev and Stesmans, 2000)."], "quench_ps": 14.1, "partly_crystallised": false, "density_g_cm3": 4.276, "optical_permittivity_zz": 4.386, "gap_ev": {"r2scan": 3.332, "hse06": 4.52, "dielectric_dependent_pbe0": 5.075, "dielectric_dependent_pbe0_with_vibrations": 4.728}, "cations": {"Hf": {"anions_around": 6.286, "median_bond_angstrom": 2.088}, "Ti": {"anions_around": 5.25, "median_bond_angstrom": 1.909}}, "largest_force_left_ev_angstrom": 0.053, "structure_from_learned_potential": {"lattice_angstrom": [[11.304, 0.0, 0.0], [0.0, 11.304, 0.0], [0.0, 0.0, 11.304]], "sites_fractional": [["Ti", 0.2674, 0.0782, 0.7533], ["O", 0.8995, 0.3431, 0.9423], ["Ti", 0.093, 0.9771, 0.9085], ["Ti", 0.4594, 0.9715, 0.5819], ["Hf", 0.0634, 0.5718, 0.6383], ["O", 0.1144, 0.0756, 0.039], ["O", 0.527, 0.8117, 0.9884], ["Ti", 0.2545, 0.772, 0.7132], ["Ti", 0.7186, 0.7516, 0.3369], ["O", 0.1949, 0.6841, 0.5759], ["Ti", 0.1917, 0.4305, 0.0729], ["O", 0.7467, 0.3781, 0.3865], ["O", 0.5371, 0.9382, 0.2045], ["O", 0.769, 0.8367, 0.7098], ["O", 0.1147, 0.1181, 0.7849], ["O", 0.9934, 0.3221, 0.3418], ["O", 0.9852, 0.4863, 0.4878], ["Ti", 0.8757, 0.3872, 0.7885], ["O", 0.6247, 0.3514, 0.6031], ["O", 0.2266, 0.2564, 0.1669], ["O", 0.7416, 0.0799, 0.8335], ["Ti", 0.2824, 0.6393, 0.2499], ["O", 0.4298, 0.4077, 0.6883], ["Hf", 0.7468, 0.7069, 0.005], ["Hf", 0.4022, 0.3544, 0.8642], ["O", 0.282, 0.0101, 0.9075], ["Ti", 0.7994, 0.735, 0.5867], ["O", 0.3159, 0.0411, 0.597], ["O", 0.3445, 0.2151, 0.7449], ["O", 0.3335, 0.7255, 0.1291], ["O", 0.914, 0.2684, 0.685], ["O", 0.5317, 0.0329, 0.9623], ["O", 0.5022, 0.3748, 0.027], ["O", 0.5315, 0.9151, 0.7411], ["Hf", 0.8335, 0.1644, 0.003], ["O", 0.2967, 0.9198, 0.3585], ["O", 0.9063, 0.5033, 0.2035], ["Ti", 0.1832, 0.0503, 0.4208], ["Hf", 0.5434, 0.1955, 0.0528], ["O", 0.3155, 0.1372, 0.3642], ["O", 0.9414, 0.0499, 0.914], ["O", 0.3289, 0.9893, 0.1357], ["Ti", 0.4711, 0.6804, 0.5109], ["Ti", 0.0991, 0.345, 0.4891], ["O", 0.1192, 0.9098, 0.4845], ["Ti", 0.5292, 0.7644, 0.812], ["O", 0.9187, 0.0105, 0.6761], ["O", 0.7185, 0.5975, 0.6269], ["Ti", 0.6297, 0.9308, 0.0764], ["O", 0.9475, 0.7008, 0.6002], ["O", 0.4999, 0.6612, 0.6827], ["O", 0.6984, 0.2834, 0.0142], ["O", 0.3696, 0.2076, 0.9837], ["Ti", 0.2169, 0.7937, 0.4412], ["Ti", 0.8438, 0.9344, 0.8129], ["O", 0.785, 0.6112, 0.3683], ["O", 0.7195, 0.4276, 0.7984], ["O", 0.0988, 0.5667, 0.0359], ["O", 0.2833, 0.4802, 0.2022], ["O", 0.9152, 0.6579, 0.9897], ["Ti", 0.0668, 0.7101, 0.9293], ["O", 0.0974, 0.171, 0.5294], ["O", 0.3615, 0.6688, 0.3879], ["O", 0.7013, 0.0774, 0.0945], ["Ti", 0.6437, 0.4294, 0.9531], ["Ti", 0.2652, 0.1206, 0.0678], ["O", 0.5078, 0.9937, 0.4347], ["O", 0.7592, 0.8805, 0.9568], ["O", 0.184, 0.9045, 0.7422], ["O", 0.542, 0.1086, 0.6444], ["O", 0.6585, 0.6816, 0.8573], ["Ti", 0.4855, 0.2696, 0.623], ["O", 0.5838, 0.7531, 0.4339], ["Ti", 0.5953, 0.5056, 0.6874], ["Hf", 0.3513, 0.8546, 0.0127], ["O", 0.912, 0.1802, 0.154], ["Ti", 0.0441, 0.2301, 0.2206], ["O", 0.1607, 0.8276, 0.9899], ["Ti", 0.0022, 0.1377, 0.6631], ["O", 0.5062, 0.4129, 0.2927], ["O", 0.3712, 0.8163, 0.5783], ["O", 0.2513, 0.414, 0.9298], ["Ti", 0.5865, 0.078, 0.8069], ["O", 0.4643, 0.2816, 0.463], ["O", 0.5508, 0.2331, 0.8395], ["Ti", 0.4211, 0.0168, 0.2966], ["O", 0.3596, 0.7677, 0.8448], ["O", 0.7111, 0.7831, 0.1661], ["O", 0.1417, 0.4114, 0.6264], ["O", 0.1428, 0.6645, 0.7925], ["O", 0.2293, 0.3626, 0.4071], ["O", 0.7401, 0.5257, 0.0383], ["O", 0.5319, 0.5287, 0.5078], ["Hf", 0.3601, 0.3071, 0.3006], ["O", 0.4672, 0.1744, 0.2116], ["O", 0.9598, 0.5167, 0.7749], ["Ti", 0.8738, 0.4681, 0.3633], ["O", 0.9832, 0.8432, 0.8629], ["O", 0.0476, 0.3633, 0.1003], ["O", 0.1539, 0.7102, 0.3148], ["Ti", 0.5878, 0.3982, 0.4263], ["O", 0.525, 0.4951, 0.8525], ["O", 0.0928, 0.0935, 0.3008], ["Ti", 0.9367, 0.4896, 0.0548], ["O", 0.798, 0.8305, 0.4432]]}, "structure_after_r2scan": {"lattice_angstrom": [[11.696, 0.112, 0.044], [0.112, 11.115, 0.124], [0.044, 0.124, 11.083]], "sites_fractional": [["Ti", 0.264, 0.0874, 0.7513], ["O", 0.8934, 0.3351, 0.9429], ["Ti", 0.0897, 0.9838, 0.9095], ["Ti", 0.4556, 0.9675, 0.5873], ["Hf", 0.0614, 0.5711, 0.6426], ["O", 0.1168, 0.086, 0.0366], ["O", 0.5179, 0.8167, 0.9878], ["Ti", 0.2498, 0.7705, 0.7174], ["Ti", 0.7145, 0.7473, 0.338], ["O", 0.1927, 0.6803, 0.5803], ["Ti", 0.1917, 0.4287, 0.0733], ["O", 0.7477, 0.3723, 0.3847], ["O", 0.5313, 0.936, 0.2048], ["O", 0.7756, 0.8393, 0.716], ["O", 0.1117, 0.124, 0.7845], ["O", 0.9967, 0.3171, 0.3388], ["O", 0.9833, 0.4856, 0.4872], ["Ti", 0.8724, 0.3842, 0.7868], ["O", 0.623, 0.3466, 0.6015], ["O", 0.2272, 0.2593, 0.1653], ["O", 0.7416, 0.0847, 0.8307], ["Ti", 0.2841, 0.6346, 0.252], ["O", 0.4301, 0.4163, 0.6834], ["Hf", 0.7553, 0.7041, 0.0064], ["Hf", 0.4059, 0.363, 0.8644], ["O", 0.2832, 0.0164, 0.9059], ["Ti", 0.8046, 0.7369, 0.5921], ["O", 0.3161, 0.0411, 0.5997], ["O", 0.342, 0.2226, 0.747], ["O", 0.3345, 0.7229, 0.1291], ["O", 0.9147, 0.2718, 0.6759], ["O", 0.5366, 0.0375, 0.96], ["O", 0.5045, 0.3795, 0.0255], ["O", 0.5328, 0.9095, 0.7434], ["Hf", 0.826, 0.1611, 0.0092], ["O", 0.2983, 0.9163, 0.3593], ["O", 0.9084, 0.4972, 0.2013], ["Ti", 0.1858, 0.0488, 0.4197], ["Hf", 0.5426, 0.1975, 0.0554], ["O", 0.3139, 0.138, 0.3652], ["O", 0.9394, 0.0547, 0.9192], ["O", 0.3281, 0.9916, 0.135], ["Ti", 0.4721, 0.6796, 0.5083], ["Ti", 0.1003, 0.3475, 0.4856], ["O", 0.1245, 0.9089, 0.4887], ["Ti", 0.5276, 0.7585, 0.8183], ["O", 0.9237, 0.0112, 0.6765], ["O", 0.724, 0.5976, 0.6255], ["Ti", 0.6259, 0.9277, 0.0784], ["O", 0.9497, 0.7029, 0.6001], ["O", 0.5116, 0.6636, 0.677], ["O", 0.693, 0.2822, 0.0123], ["O", 0.3756, 0.2122, 0.9857], ["Ti", 0.2196, 0.7898, 0.4438], ["Ti", 0.8454, 0.9395, 0.8165], ["O", 0.7849, 0.6062, 0.3652], ["O", 0.7197, 0.4255, 0.7964], ["O", 0.0986, 0.5675, 0.0418], ["O", 0.2867, 0.4761, 0.1995], ["O", 0.9183, 0.6564, 0.9906], ["Ti", 0.0678, 0.7138, 0.9372], ["O", 0.1017, 0.1702, 0.5266], ["O", 0.3597, 0.662, 0.3915], ["O", 0.695, 0.0744, 0.1014], ["Ti", 0.6442, 0.4338, 0.952], ["Ti", 0.2662, 0.1251, 0.0637], ["O", 0.502, 0.991, 0.4373], ["O", 0.7589, 0.8826, 0.9597], ["O", 0.1811, 0.9067, 0.7467], ["O", 0.534, 0.1061, 0.6433], ["O", 0.6594, 0.6834, 0.8642], ["Ti", 0.4842, 0.2739, 0.6249], ["O", 0.5768, 0.7537, 0.4225], ["Ti", 0.6024, 0.5059, 0.6814], ["Hf", 0.347, 0.8549, 0.0104], ["O", 0.9097, 0.1755, 0.1576], ["Ti", 0.0427, 0.2238, 0.2133], ["O", 0.1608, 0.8332, 0.9928], ["Ti", 0.0038, 0.1393, 0.6597], ["O", 0.5072, 0.4124, 0.2868], ["O", 0.3654, 0.8116, 0.5808], ["O", 0.2573, 0.4231, 0.9302], ["Ti", 0.5895, 0.0806, 0.8043], ["O", 0.4616, 0.2847, 0.462], ["O", 0.5482, 0.2377, 0.8311], ["Ti", 0.4183, 0.0165, 0.2978], ["O", 0.3581, 0.7619, 0.8441], ["O", 0.7061, 0.78, 0.1658], ["O", 0.1367, 0.4074, 0.6288], ["O", 0.1381, 0.6637, 0.7983], ["O", 0.2285, 0.3689, 0.4062], ["O", 0.7459, 0.5211, 0.0372], ["O", 0.5426, 0.5294, 0.5001], ["Hf", 0.3602, 0.3107, 0.3012], ["O", 0.4665, 0.1751, 0.2162], ["O", 0.9574, 0.5129, 0.7799], ["Ti", 0.8737, 0.4603, 0.3642], ["O", 0.9838, 0.8481, 0.8707], ["O", 0.05, 0.3564, 0.0893], ["O", 0.1589, 0.7075, 0.3159], ["Ti", 0.5903, 0.3934, 0.4194], ["O", 0.5293, 0.5013, 0.8467], ["O", 0.099, 0.0869, 0.2949], ["Ti", 0.9393, 0.4842, 0.0502], ["O", 0.7878, 0.829, 0.4463]]}, "run_times": ["r²SCAN and HSE06 on the channel in our DFT code, 2 runs (3 to 12 atoms): 24 to 45 s each on 16 vCPUs (AMD EPYC, Intel Xeon).", "melt and quench of the film with PET-MAD, 16 runs (132 atoms): 1,188 to 2,340 s each on 4 vCPUs (AMD EPYC, Intel Xeon).", "relaxation of the sheet on the film with PET-MAD and D3, 16 runs (168 atoms): 568 to 807 s each on 4 vCPUs (AMD EPYC).", "r²SCAN+rVV10 relaxation of the stack in our DFT code, 16 runs (168 atoms): 85 to 200 s each on 16 vCPUs (AMD EPYC, Intel Xeon).", "melt, quench and vibrations of the glass with PET-MAD, on its energy's gradient, 6 runs (105 atoms): 3,963 to 4,126 s each on 4 vCPUs (AMD EPYC).", "r²SCAN relaxation of the glass in our DFT code, 6 runs (105 atoms): 159 to 551 s each on 16 vCPUs (AMD EPYC, Intel Xeon).", "levels of the glass in our DFT code, once with HSE06 and twice with dielectric-dependent PBE0, 6 runs (105 atoms): 315 to 553 s each on 16 vCPUs (AMD EPYC, Intel Xeon)."]}